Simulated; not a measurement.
{"subject": "Segregation of Ru in place of W to the coincidence interface of tetragonal WSi2(110) with N-terminated TiN(111)", "series": ["Guests in place of W at the coincidence interface of tetragonal WSi2(110) with N-terminated TiN(111), in which the guest changes", "Ru in place of W at the interfaces of WSi2 (C11b), in which the other material or the faces that meet changes"], "method": "Plane-wave PAW r²SCAN, at a cutoff of 510 eV, with no spin–orbit coupling, zero-point energy or entropy. The periodic cell has 141 sites and one guest for every 0.71 nm² of the interface, 9.0 Å from its images. Its size is fixed, and its second interface, whose atoms are held, is 14.3 Å away across the WSi2. The learned potential PET-MAD proposed forms at the interface from 41 starts. r²SCAN relaxed 6 of those forms, mostly the likeliest to be lowest. The perfect crystal, in a cell of 81 sites, was searched likewise. Throughout, the perfect crystal included, the guest replaces one W atom. It may prefer another sort of site, which isn't compared here. A guest beside a vacancy wasn't tried, and a large one may lie lower there. Nor was it tried on the sites of the TiN or inside that, where it may lie lower. Relaxations ran to 0.015 eV/Å, looser than the program's default, on 6 k-points with a Gaussian smearing of 0.25 eV. Each energy is a single point on 35 k-points, at a smearing of 0.15 eV, with a search for lower electronic states, extrapolated to no smearing. In those the program solves a few k-points and interpolates to the rest, which isn't its default, and the search's trials take a coarser mesh. The other cells' meshes are about as dense. The other methods are such single points on r²SCAN's lowest structures, scaled to their own volume of WSi2: PBEsol (480 eV, lengths × 0.9988) and RPBE (480 eV, lengths × 1.011). Neighbours are an element's atoms up to 1.25 times as far as its nearest. A segregation energy is a form's energy less that of the guest's lowest form in the perfect crystal, so a negative one means that the interface binds it. The perfect crystal's lowest form was also relaxed in r²SCAN in a cell of 432 sites. That changes its lowest energy by -0.08 eV in r²SCAN, -0.04 eV in PBEsol and -0.03 eV in RPBE, and the segregation energies count from there. Whether the guest would dissolve or precipitate isn't tested.", "known_errors": "In our tests on 6 cases at interfaces, twice the area moved the lowest segregation energy by 0.04 eV on average (8% of the mean size, and at most 0.11 eV), and the change in the work of separation by 0.07 eV on average (8% of the mean size, and at most 0.18 eV). Harder searches on other potentials found a form over 0.05 eV lower, in the bulk or at the interface, in none of 20 random cases, and on the faces in 4 of 20. None of those tests had a compound wire or SiO2. In MoSi2 and WSi2 a defect's energy can converge slowly with the cell's size. So a weak binding's sign may differ at a lower coverage. ", "lab_check": "Too few measurements could be compared to pass or fail our segregation energies at interfaces. Against the only one, a loosely measured enthalpy at Al's interface with Al₂O₃, r²SCAN bound the guest too weakly, by 57% of the measured size.", "clean_interface": {"method": "r²SCAN", "surface_cells_of_wire_and_partner": [4, 9], "angle_between_their_shortest_lattice_vectors_deg": 0.2, "wire_strain_percent": 0, "partner_principal_strains_percent": [1.2, 0.4], "wire_thickness_A": 14.3, "partner_thickness_A": 9.5, "wire_atoms_in_a_full_layer": 12, "wire_atoms_added_at_the_interface": 6, "wires_outer_layers": [{"atoms": 6, "spacing_from_the_partners_first_layer_A": 1.13}, {"atoms": 12, "spacing_from_the_partners_first_layer_A": 3.4}], "pairs_across_the_interface": {"Si-N": {"shortest_A": 1.7, "within_2.18_A": {"pairs_per_nm2": 12.7, "mean_A": 1.81}}, "Si-Ti": {"shortest_A": 2.63, "within_3.25_A": {"pairs_per_nm2": 14.1, "mean_A": 2.88}}, "W-N": {"shortest_A": 2.03, "within_2.8_A": {"pairs_per_nm2": 8.5, "mean_A": 2.15}}, "W-Ti": {"shortest_A": 2.76, "within_3.86_A": {"pairs_per_nm2": 8.5, "mean_A": 2.94}}}, "work_of_separation_J_m2": 3.21, "parted_face": "The faces keep the interface's own arrangement or number of atoms, so they aren't both perfect.", "work_of_adhesion_against_a_perfect_face_J_m2": 2.51, "work_of_parting_one_layer_within_the_wire_J_m2": 4.5, "found_by": "learned potentials' searches over translations and the number of the wire's formula units, with the lowest forms relaxed in r²SCAN. The orientation and termination were chosen, and the interface was kept sharp."}, "in_the_perfect_crystal": [{"form": "in place of W", "r²SCAN": {"site_without_the_guest": {"neighbours": "10 Si at a mean 2.61 Å and 4 W at a mean 3.21 Å", "Voronoi_volume_A3": 13.4}, "guest_to_neighbours_A": {"Si": [2.62, 2.62, 2.62, 2.62, 2.62, 2.62, 2.62, 2.62, 2.62, 2.62], "W": [3.2, 3.2, 3.2, 3.2]}, "guest_Voronoi_volume_A3": 13.5, "largest_move_of_the_host_A": 0.01, "guest_Bader_charge_e": -0.66, "guest_Hirshfeld_moment_muB": 0.0}, "PBEsol": {"guest_Hirshfeld_moment_muB": 0.0}, "RPBE": {"guest_Hirshfeld_moment_muB": 0.0}}], "at_the_interface": [{"form": "in place of W, 2.3 Å from the plane", "such_places_per_nm2": 1.41, "r²SCAN": {"site_without_the_guest": {"neighbours": "9 Si at a mean 2.54 Å and 2 W at a mean 3.10 Å", "Voronoi_volume_A3": 13.2}, "guest_to_neighbours_A": {"Si": [2.31, 2.45, 2.5, 2.51, 2.54, 2.56, 2.57, 2.64, 2.73], "W": [3.03, 3.08]}, "guest_Voronoi_volume_A3": 13.0, "largest_move_of_the_host_A": 0.07, "guest_Bader_charge_e": -1.07, "guest_Hirshfeld_moment_muB": 0.0, "segregation_energy_eV": -1.49}, "PBEsol": {"guest_Hirshfeld_moment_muB": 0.0}, "RPBE": {"guest_Hirshfeld_moment_muB": 0.0}}, {"form": "in place of W, 2.1 Å from the plane", "such_places_per_nm2": 1.41, "r²SCAN": {"site_without_the_guest": {"neighbours": "9 Si at a mean 2.59 Å and 3 W at a mean 3.16 Å", "Voronoi_volume_A3": 13.6}, "guest_to_neighbours_A": {"Si": [2.35, 2.49, 2.54, 2.55, 2.58, 2.6, 2.65, 2.69, 2.86], "W": [3.09, 3.16, 3.21]}, "guest_Voronoi_volume_A3": 13.5, "largest_move_of_the_host_A": 0.13, "guest_Bader_charge_e": -0.84, "guest_Hirshfeld_moment_muB": 0.0, "segregation_energy_eV": -0.98}}, {"form": "in place of W, 2.1 Å from the plane", "such_places_per_nm2": 1.41, "r²SCAN": {"site_without_the_guest": {"neighbours": "9 Si at a mean 2.59 Å and 3 W at a mean 3.21 Å", "Voronoi_volume_A3": 14.0}, "guest_to_neighbours_A": {"Si": [2.52, 2.53, 2.57, 2.59, 2.59, 2.6, 2.6, 2.65, 2.71], "W": [3.13, 3.23, 3.31]}, "guest_Voronoi_volume_A3": 14.0, "largest_move_of_the_host_A": 0.05, "guest_Bader_charge_e": -0.79, "guest_Hirshfeld_moment_muB": 0.0, "segregation_energy_eV": -0.9}}, {"form": "in place of W, on the plane (the tightest site)", "such_places_per_nm2": 1.41, "r²SCAN": {"site_without_the_guest": {"neighbours": "3 N at a mean 2.15 Å, 4 Si at a mean 2.63 Å and 3 W at a mean 2.99 Å", "Voronoi_volume_A3": 12.7}, "guest_to_neighbours_A": {"N": [2.21, 2.27, 2.37], "Si": [2.3, 2.4, 2.55, 2.85], "W": [2.73, 3.01, 3.02]}, "guest_Voronoi_volume_A3": 12.7, "largest_move_of_the_host_A": 0.11, "guest_Bader_charge_e": -0.26, "guest_Hirshfeld_moment_muB": 0.0, "segregation_energy_eV": -0.69}}, {"form": "in place of W, 2.0 Å from the plane (the roomiest site)", "such_places_per_nm2": 1.41, "r²SCAN": {"site_without_the_guest": {"neighbours": "9 Si at a mean 2.62 Å and 4 W at a mean 3.23 Å", "Voronoi_volume_A3": 14.1}, "guest_to_neighbours_A": {"Si": [2.41, 2.52, 2.61, 2.61, 2.64, 2.64, 2.7, 2.7, 2.83], "W": [3.13, 3.19, 3.26, 3.28]}, "guest_Voronoi_volume_A3": 14.2, "largest_move_of_the_host_A": 0.06, "guest_Bader_charge_e": -0.75, "guest_Hirshfeld_moment_muB": 0.0, "segregation_energy_eV": -0.63}}, {"form": "in place of W, 0.2 Å from the plane, towards the TiN", "such_places_per_nm2": 1.41, "r²SCAN": {"site_without_the_guest": {"neighbours": "3 N at a mean 2.15 Å, 5 Si at a mean 2.78 Å, 3 W at a mean 3.06 Å and 3 Ti at a mean 2.89 Å", "Voronoi_volume_A3": 12.8}, "guest_to_neighbours_A": {"N": [2.18, 2.19, 2.38], "Si": [2.35, 2.43, 2.66], "Ti": [2.77, 3.08, 3.14], "W": [2.9, 3.17, 3.18]}, "guest_Voronoi_volume_A3": 12.9, "largest_move_of_the_host_A": 0.08, "guest_Bader_charge_e": -0.23, "guest_Hirshfeld_moment_muB": 0.0, "segregation_energy_eV": -0.33}}], "lowest_form": {"segregation_energy_eV": {"r²SCAN": -1.49, "PBEsol": -1.38, "RPBE": -1.33}, "agreement": "The methods agree on the sign. In r²SCAN, PBEsol and RPBE the interface binds the guest. They span 0.16 eV, or 11% of the largest."}, "cohesion": {"method": "The cell is parted between its two materials by 13 Å of vacuum, with a dipole correction, and relaxed. The change in the work of separation is the guest's energy on the faces less that in its lowest form at the interface (Rice and Wang's measure), so a positive one strengthens it and a negative one embrittles it. This is ideal brittle parting, with no plasticity, and it matters only as far as the guest gathers there. r²SCAN relaxed 3 of the potential's forms on the faces. The two materials stay joined at the cell's second interface.", "lab_check": "This sort missed its lab check, of the sign of a guest's effect on adhesion. With the guest in the lowest form that counted on either face, r²SCAN (in some cases r²SCAN+rVV10) had the right sign in 12 of 13 cases where it lowers a measured adhesion, and in 6 of 11 where it raises one (3 of 11 before we found values on oxides' faces unsound, and stopped counting them). With the guest kept on the wire's face those were 9 of 13 and 9 of 11. Most of the measurements are loose, and a bare face can be far more reactive than a real one.", "doubts": ["Some of these results are doubtful; see the notes after them."], "with_the_guest_on_the_face_of_the_wire": {"form": "in place of W, 0.7 Å beneath the outermost plane of the face of WSi2, though open to the vacuum", "r²SCAN": {"site_without_the_guest": {"neighbours": "4 Si at a mean 2.46 Å and 3 W at a mean 2.82 Å"}, "guest_to_neighbours_A": {"Si": [2.3, 2.36, 2.38, 2.4], "W": [2.67, 2.9, 3.04]}, "largest_move_of_the_host_A": 0.4, "guest_Bader_charge_e": -0.94, "guest_Hirshfeld_moment_muB": 0.2, "change_in_work_function_eV": 0.04, "segregation_energy_eV": -1.74}, "PBEsol": {"guest_Hirshfeld_moment_muB": 0.0}, "RPBE": {"guest_Hirshfeld_moment_muB": 0.0}, "change_in_work_of_separation_eV_per_guest": {"r²SCAN": -0.25, "PBEsol": -0.28, "RPBE": -0.31}, "at_this_coverage": {"r²SCAN": {"J_m2": -0.06, "percent_of_the_clean_work": -1.8}}, "agreement": "The methods agree on the sign. In r²SCAN, PBEsol and RPBE it lowers the work of this parting, which may not be the easiest. They span 0.06 eV, or 19% of the largest."}, "with_the_guest_on_the_face_of_the_other_material": "No form there counted, so there's no value, though that parting may be the easier one.", "notes_on_the_results": {"doubts": ["So its faces are metastable, and the value of a guest that disturbs them is unsure by up to about 0.8 eV."]}}, "structure": {"about": "The lowest form at the interface, relaxed in r²SCAN, in Å, from the guest outwards. The interface is normal to z.", "cell": [[9.029, 0.0, 0.0], [4.46, 7.851, 0.0], [0.211, 0.855, 23.809]], "atoms": "Ru 0.00 0.00 0.00; Si -0.71 -0.60 2.11; Si -1.07 -0.69 -2.09; Si 1.19 0.63 -2.11; Si 2.16 -1.24 0.30; Si 0.03 2.53 0.22; Si -2.17 -1.34 0.22; Si -2.21 1.30 0.17; Si 2.29 1.29 0.21; Si 0.10 -2.72 0.22; W -1.09 1.93 -2.06; W 1.20 -2.00 -2.01; N -0.07 -0.27 3.65; Si -3.35 0.60 -2.03; Si 1.17 3.24 -2.02; Si -1.05 -3.31 -2.02; Si 3.45 -0.69 -1.98; W 0.06 -0.04 -4.32; W -3.31 -2.00 -1.99; W -3.03 -1.87 2.51; W 3.42 1.91 -2.05; W -2.22 3.83 0.20; W -4.48 0.00 0.28; W 2.33 3.85 0.23; W 3.30 -1.97 2.37; N 1.52 2.43 3.68; N 3.07 -0.24 3.57; N -1.68 2.46 3.69; N -3.22 -0.09 3.61; Ti -0.03 1.57 4.64; N 1.59 -2.96 3.59; Ti 1.49 -1.18 4.62; Si -2.44 3.53 2.56; N -1.58 -3.05 3.63; Si -2.20 1.28 -4.32; Si 2.74 3.24 2.66; Si 0.04 2.59 -4.32; Si -2.20 -1.35 -4.32; Si 0.10 -2.64 -4.32; Si 2.33 1.28 -4.33; Si 2.32 -1.35 -4.31; Ti -1.61 -1.17 4.77; Si 4.39 0.62 2.65; Si -4.38 -2.74 0.35; Si 4.55 2.55 0.22; Ti 2.88 1.45 4.88; N 4.21 2.30 3.37; Ti -3.02 1.46 4.85; Ti -0.04 -3.70 4.84; N 1.41 0.60 5.96; W -4.45 -0.04 -4.30; N -1.58 0.62 5.96; W -2.17 -3.95 -4.29; N -0.04 -2.00 5.96; N -4.50 -2.92 3.72; Si -4.43 -2.64 -4.31; Si -1.04 -0.68 -6.61; Si 1.18 0.61 -6.61; Ti -4.53 -1.16 4.89; Si -5.56 -3.30 -2.02; Si 4.55 2.58 -4.32; N -0.06 3.19 6.05; Si 5.68 3.24 -2.05; Ti -3.12 -3.72 4.86; W -1.08 1.93 -6.57; N 2.93 -1.97 6.03; W 1.21 -1.99 -6.59; N -3.03 -1.99 6.07; Ti -0.05 -0.26 7.15; Si -3.35 0.61 -6.58; Si -1.04 -3.30 -6.57; Si 1.19 3.25 -6.58; N 2.94 3.22 6.04; Si 3.46 -0.69 -6.59; N 4.45 0.63 6.06; W -3.31 -2.00 -6.57; W 3.43 1.94 -6.56; Ti 1.42 2.37 7.25; Ti 2.91 -0.26 7.21; Ti -1.61 2.37 7.25; Ti -3.10 -0.26 7.26; Ti 1.45 -2.88 7.23; Ti -1.55 -2.88 7.26; N -0.08 1.46 8.43; Ti -5.96 -3.71 4.94; N 1.42 -1.13 8.44; N -1.56 -1.13 8.45; Ti 4.45 2.36 7.27; W 0.07 -0.04 -8.87; W -6.68 -3.95 -4.30; Ti -4.52 -2.88 7.27; N 5.92 3.23 6.01; N 2.92 1.48 8.45; N -3.09 1.48 8.49; Si 0.03 2.58 -8.79; Si -2.18 1.29 -8.82; Si -2.17 -1.34 -8.85; Si -5.57 -3.30 -6.60; Si 2.33 1.26 -8.87; Si 0.11 -2.63 -8.93; Si 5.70 3.26 -6.61; Si 2.31 -1.35 -9.00; N -1.61 4.11 8.45; N 1.42 4.10 8.50; N -4.58 -1.13 8.46; Ti 1.42 0.59 9.68; Ti -1.61 0.62 9.67; W -2.15 -3.94 -8.80; Ti -0.05 -2.01 9.70; W 4.57 -0.03 -8.79; W 2.34 -3.95 -8.87; Si -4.44 -2.62 -8.86; Ti -0.12 3.21 9.74; Ti 2.94 -2.01 9.65; Si 4.56 2.60 -8.85; N 4.42 4.11 8.46; Ti -3.07 -1.99 9.82; Ti 4.45 0.63 9.69; Ti 2.92 3.21 9.77; N -0.06 -0.25 10.90; N 1.40 2.23 10.72; N -1.56 2.37 10.75; N -3.07 -0.28 10.75; N 2.92 -0.27 10.83; N -1.47 -2.83 10.78; W -1.12 1.91 -11.05; Si -1.02 -0.69 -11.26; N 1.46 -2.86 10.90; Si 1.16 3.24 -10.86; Si -3.31 0.64 -10.90; Si 1.22 0.82 -11.35; W -3.30 -1.90 -11.01; W 1.24 -1.97 -11.42; W 3.52 1.90 -11.03; Ti 5.92 3.20 9.68; Si -1.15 -3.35 -11.29; Si 3.43 -0.70 -11.31; N 4.41 2.38 10.76; N -4.69 -2.82 10.72; Si -5.36 -3.37 -11.35; Si 5.70 3.29 -11.26"}, "run_times": ["relaxations with the learned potential PET-MAD, which propose the guest's sites, 3 runs (81 to 141 atoms): 74 to 218 s each on 16 vCPUs (AMD EPYC).", "r²SCAN relaxation, 16 runs (81 to 141 atoms): 44 to 1,337 s each on 8 vCPUs (AMD EPYC, AMD EPYC 9755, Intel Xeon).", "r²SCAN single point, with a search for lower electronic states, in the DFT code, 4 runs (81 atoms): 234 to 464 s each on 8 vCPUs (AMD EPYC).", "PBEsol stresses of the perfect crystal, for its lattice, in the DFT code (3 atoms): 22 s on 16 vCPUs (AMD EPYC).", "PBEsol single point, with a search for lower electronic states, in the DFT code, 4 runs (81 atoms): 102 to 363 s each on 8 vCPUs (AMD EPYC, Intel Xeon).", "RPBE stresses of the perfect crystal, for its lattice, in the DFT code (3 atoms): 25 s on 16 vCPUs (AMD EPYC).", "RPBE single point, with a search for lower electronic states, in the DFT code, 4 runs (81 atoms): 169 to 335 s each on 8 vCPUs (AMD EPYC, Intel Xeon Platinum 8259CL).", "r²SCAN single point, with a search for lower electronic states, in the DFT code (141 atoms): 541 s on 16 vCPUs (AMD EPYC).", "r²SCAN single point, with a search for lower electronic states, in the DFT code, 11 runs (141 to 432 atoms): 39 to 113 s each on one H100.", "PBEsol single point, with a search for lower electronic states, in the DFT code, 5 runs (141 to 432 atoms): 23 to 33 s each on one H100.", "PBEsol single point, with a search for lower electronic states, in the DFT code, 2 runs (141 atoms): 27 to 34 s each on one H200.", "RPBE single point, with a search for lower electronic states, in the DFT code, 5 runs (141 to 432 atoms): 24 to 37 s each on one H100.", "RPBE single point, with a search for lower electronic states, in the DFT code, 2 runs (141 atoms): 31 to 38 s each on one H200.", "r²SCAN single point, with a search for lower electronic states, in the DFT code (141 atoms): 55 s on one H200.", "r²SCAN relaxation (432 atoms): 25 s on one H100."]}